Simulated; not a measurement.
{"formula": "La4Cu4O4SeS3", "space_group": "P4mm", "property": "second-order optical susceptibility", "method": {"name": "r²SCAN perturbation theory to third order, for the electrons at low frequency with the ions held", "program": "The DFT code, with our own scripts for the figures over directions", "known_error": "In our tests on 17 crystals with gaps over 1.5 eV in r²SCAN, a main entry was typically 15% from the one measured with infrared light and at worst 3 times it, in NaNO₂, and small entries were far rougher."}, "notes": ["The response has local fields but no excitons, and keeps r²SCAN's own gap, which is about 1.9 eV on its k-mesh, though a mesh can miss the band edges.", "d is half of χ⁽²⁾, in Voigt's notation with x, y and z along a, b and c. Symmetry, and Kleinman's at low frequency, gives the entries that aren't listed, and all change sign in the inverted crystal.", "A powder's d is Kurtz and Perry's root mean square over orientations, which ignores phase matching. The largest d is a size, without its sign.", "Miller's ratio is the powder's d over the cube of the mean linear susceptibility.", "Copper's filled 3d levels lie too high in r²SCAN, which often makes the gap far too narrow, so the electrons' response may be several times too large.", "The remaining notes are on the crystal's structure and ground state.", "r²SCAN binds monovalent Cu in oxides too weakly against divalent Cu and the metal, by about 0.1 eV for each Cu atom in our test against measurement. So it makes Cu₂O unstable against CuO and Cu, though the real one is stable.", "r²SCAN puts Cu's and Ag's filled d levels too high, so such a compound's gap is typically 0.6 to 1.1 eV too narrow, and can close."], "structure": {"cell": {"a": 5.662, "c": 8.597}, "sites": [["La", "1a", 0, 0, -0.0023], ["La", "1b", 0.5, 0.5, 0], ["La", "2c", 0.5, 0, 0.2916], ["Cu", "4d", 0.263, 0.263, 0.6541], ["O", "4d", 0.2499, 0.2499, 0.1451], ["Se", "1a", 0, 0, 0.4892], ["S", "1b", 0.5, 0.5, 0.4838], ["S", "2c", 0.5, 0, 0.8068]], "relaxed_in": "r²SCAN", "starting_structure": "a calculated one from the Materials Project"}, "values": {"powder_d_pm_per_V": 0.57, "largest_d_with_pump_and_harmonic_polarised_alike_pm_per_V": 0.68, "light_polarised_for_that_d": "at θ = 50° from z, at any φ", "d_pm_per_V": {"d31": -0.53, "d33": -0.29}, "refractive_indices_for_light_polarised": {"across c": 2.667, "along c": 2.464}, "miller_ratio_pm_per_V": 0.003}, "ground_state": {"method": "r²SCAN", "program": "dft", "energy_above_hull_meV_per_atom": 1, "magnetic_order": "none"}, "run_times": {"this_property": ["r²SCAN DFPT Raman tensors and χ⁽²⁾ with their ground state (16 atoms, 48 k-points, 245-point k-mesh for the density and further k-points of its own for the field's response): 3.3 min on 16 vCPUs (AMD EPYC)."]}}